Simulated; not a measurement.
{"formula": "Sc2Pd2Al", "space_group": "Immm", "property": "optical response and colour of a metal", "method": {"name": "r²SCAN", "program": "dft", "known_error": "In our tests on 21 metals, its reflectance near 633 nm missed the measured one by 4 percentage points in the median, but by 19 to 28 in copper, TiN and AuAl₂, and in an earlier test by 38 in VN."}, "notes": ["The spectrum is that of independent particles, without local fields or spin–orbit coupling. The free electrons' damping isn't calculated, but taken as 0.1 eV. The transitions between bands are smeared by 0.1 eV, and their lifetimes, which would smooth peaks and dips, are left out.", "A reflectance is a flat surface's at normal incidence, and the colour is that of its mirror reflection in daylight. They and ε are means over polarisations. The film is free-standing and has that mean ε, and the sunlight is AM1.5G. The sphere is far smaller than the wavelength, and a value for a range is a mean over photon energy.", "The lowest plasmon is taken as the first energy at which ε₁ rises through zero with an ε₂ under 2, or under 5 if that zero is sharp. The strongest peak of energy loss can lie far higher. Over 8 eV ε₁ often grazes zero, so the plasmon can be many eV wide, and another zero could have counted. Its energy hasn't been tested against measurement."], "values": {"unscreened_plasma_energy_of_free_electrons_eV": 4.37, "least_unscreened_plasma_energy_over_polarisations_eV": 2.3, "polarisation_of_plasmon_and_onset": "along a", "lowest_plasmon_eV": 12.64, "interband_onset_eV": null, "reflectance_percent": {"450 nm": 39, "550 nm": 44, "633 nm": 56, "650 nm": 58}, "permittivity_at_633_nm": {"ε1": -4.8, "ε2": 12}, "interband_ε2": {"0.5 eV": 54, "0.75 eV": 36, "1 eV": 26, "1.25 eV": 21, "1.5 eV": 19, "2 eV": 11, "3 eV": 10, "5 eV": 9.8}, "plasmonic_quality_−ε1/ε2_at_633_nm": 0.39, "colour_CIELAB": {"L*": 73, "a*": 5, "b*": 7, "C*": 8}, "sunlight_absorbed_by_an_opaque_piece_percent": 42, "daylight_through_a_10_nm_film_percent": 38, "width_of_hyperbolic_range_eV": 0.0, "absorption_of_a_small_sphere_in_water_um2_per_um3": {"400 to 700 nm": 22, "700 to 1350 nm": 6.4}, "mean_interband_ε2_from_800_to_2500_nm": 29}, "structure": {"cell": {"a": 4.269, "b": 5.482, "c": 7.798}, "sites": [["Sc", "4i", 0, 0, 0.2993], ["Pd", "4g", 0, 0.261, 0], ["Al", "2b", 0, 0.5, 0.5]], "relaxed_in": "r²SCAN", "starting_structure": "a calculated one from the Alexandria database"}, "ground_state": {"method": "r²SCAN", "program": "dft", "energy_above_hull_meV_per_atom": 47, "magnetic_order": "none"}, "notes_on_the_results": {"notes": ["The free electrons' plasma energy is 4.37 eV (5.6 along a, 2.3 along b and 4.5 along c). The plasmon is given for light polarised along a, where the crystal conducts best. That polarisation's ε₁ first rises through zero at 2.18 eV, but with an ε₂ of 7.0 that is too damped to count as a plasmon. The lowest zero that is sharp, or has little loss, is the plasmon at 12.64 eV.", "For light polarised along a, the ε₂ of the transitions between bands is already over 1 at 0.3 eV, the lowest energy that is looked at, so no onset is given. A clear window, in which it stays under 1 just above the plasmon, is looked for only where the plasmon lies under 5 eV.", "At 633 nm, depending on the polarisation, it reflects 52% along a, 58% along b and 57% along c, a contrast of 6 points.", "The absorption of a small sphere of it in water has no strong, clear peak between 0.5 and 5 eV, but rises to 54 μm² per μm³ by 5 eV. The sphere's plasmon needs ε₁ near −3.5 and a small ε₂.", "From 2.19 eV to 4.97 eV, ε₁ is negative for one polarisation and positive for another, and that is the widest of several such stretches. But to count as hyperbolic it has to be larger in size than ε₂ in both, and no such range is 0.05 eV wide. Within that stretch it comes nearest at 4.44 eV, where ε is 3.7 + 9.5i along a, −0.76 + 7.5i along b and −3.2 + 11i along c."]}, "run_times": {"this_property": ["r²SCAN single point with independent-particle optics (5 atoms, 640 k-points, 320-point k-mesh for the optics, 79 bands, k·p interpolation between the k-points): 57 s on 4 vCPUs (AMD EPYC)."]}}